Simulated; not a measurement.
{"formula": "NaEuHgSb", "space_group": "F-43m", "property": "band gap", "method": {"name": "HSE06, without phonons or spin–orbit coupling", "program": "our DFT code", "known_error": "In our tests on three rock-salt chalcogenides of divalent europium, HSE06's gap was 1 to 1.5 eV narrower than the measured one, and we have no test on its other compounds."}, "notes": ["The least direct gap is taken within one spin.", "With divalent europium this gap depends on the code: VASP's is usually about 0.3 eV narrower than our DFT code's.", "HSE06's band edges were sought on its k-mesh, at points where the ground state's bands lie at or near their edges, and where its own levels pointed to a narrower gap. So a place that symmetry doesn't fix is usually taken from those bands, and is only rough.", "HSE06 with spin–orbit coupling isn't set up here for magnets.", "Spin–orbit coupling, which is left out, may change this gap.", "Coordinates of k are in the reciprocal axes of the conventional cell.", "The remaining notes are on the crystal's structure and ground state.", "r²SCAN can make the volume of a compound of divalent Eu 5% too small.", "r²SCAN puts europium's filled 4f states too high, so the real gap may be much wider than r²SCAN's.", "The ground state's two gaps alone don't show whether spin–orbit coupling has inverted the bands.", "r²SCAN+rVV10 can choose the wrong magnetic order, or give one to a crystal that really has none."], "structure": {"cell": {"a": 7.61}, "sites": [["Na", "4a", 0, 0, 0], ["Eu", "4b", 0.5, 0.5, 0.5], ["Hg", "4c", 0.25, 0.25, 0.25], ["Sb", "4d", 0.75, 0.75, 0.75]], "relaxed_in": "r²SCAN+rVV10", "starting_structure": "a calculated one from the Open Quantum Materials Database"}, "values": {"band_gap_eV": 0.76, "gap_type": "indirect", "valence_top_at": "near k = (0.4, 0.4, 0.4)", "conduction_bottom_at": "L", "least_direct_gap_eV": 0.81, "least_direct_gap_at": "L", "band_gap_with_spin_orbit_eV": null}, "ground_state": {"method": "r²SCAN+rVV10", "program": "our DFT code", "energy_above_hull_meV_per_atom": 0, "band_gap_eV": 0.2, "band_gap_with_spin_orbit_eV": 0.09, "magnetic_order": "ferromagnetic"}, "notes_on_the_results": {"notes": ["At their nearest, the two edges' k-points lie 0.14 Å⁻¹ apart.", "Both edges belong to the majority spin."]}, "run_times": {"this_property": ["Our DFT code, HSE06 single point with band energies, 4 runs (4 atoms, 4×4×4 k-mesh, spin-polarised): from 13 s to 18 s (both of those: bands at 3 k-points) on 16 vCPUs (AMD EPYC), summing to 62 s.", "Our DFT code, PBEsol+U single point (4 atoms, 3×3×3 k-mesh, spin-polarised): 4 s on 4 vCPUs (AMD EPYC).", "Our DFT code, HSE06 single point (4 atoms, 4×4×4 k-mesh, spin-polarised): 13 s on 16 vCPUs (AMD EPYC).", "Together these used 20 vCPU-minutes."]}}